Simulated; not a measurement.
{"formula": "Bi4Sb2S9", "space_group": "C2/c", "property": "band gap under pressure", "method": {"name": "r²SCAN+rVV10, from cells of slightly less and more volume with the shape and atoms relaxed, at 0 K", "program": "dft", "known_error": "In our tests of r²SCAN on nine mostly stiff crystals without moments, the gap's dE/d ln V was on average 1.0 eV from the measured one and its dE/dP 7 meV per GPa, though a soft crystal's error per GPa can be many times that."}, "notes": ["The slopes leave out spin–orbit coupling, which can change them.", "The remaining notes are on the crystal's structure and ground state.", "Without spin–orbit coupling, the gap in r²SCAN+rVV10 of a compound of Pb, Bi or Po can be far wider than the real one, as it is in PbTe and Bi₂Te₃.", "With spin–orbit coupling a gap in r²SCAN+rVV10 is usually too narrow, so it needn't be nearer the real one than the gap without."], "caution": "Some of these results are doubtful; see the notes after them.", "structure": {"cell": {"a": 11.401, "b": 7.698, "c": 18.958, "beta": 88.01}, "sites": [["Bi", "8f", 0.166, 0.0097, 0.4803], ["Bi", "8f", 0.163, 0.0125, 0.6793], ["Sb", "8f", 0.0095, 0.5002, 0.8457], ["S", "4e", 0, 0.7368, 0.25], ["S", "8f", 0.0174, 0.1599, 0.0731], ["S", "8f", 0.1506, 0.3332, 0.2657], ["S", "8f", 0.1582, 0.2522, 0.5791], ["S", "8f", 0.1767, 0.3496, 0.9035]], "relaxed_in": "r²SCAN+rVV10", "starting_structure": "a calculated one from the Alexandria database"}, "values": {"gap_slope_with_pressure_meV_per_GPa": -154, "gap_slope_with_log_volume_eV": 3.9, "least_direct_gap_slope_with_log_volume_eV": null, "hydrostatic_bulk_modulus_GPa": 25.4}, "ground_state": {"method": "r²SCAN+rVV10", "program": "dft", "energy_above_hull_meV_per_atom": 75, "band_gap_eV": 1.49, "band_gap_with_spin_orbit_eV": 1.21, "magnetic_order": "none"}, "notes_on_the_results": {"notes": ["With 2% less and more volume (steps of 0.02 in ln V), and the shape and atoms relaxed, the pressure changes by +0.56 and −0.45 GPa, which is a bulk modulus of 25.4 GPa. Each 1% of volume changes a by 0.29%, b by 0.41% and c by 0.30%, and the angles too.", "The r²SCAN+rVV10 gap changes by −80 meV when squeezed and by +76 meV when stretched, so dE/d ln V is 3.90 eV and dE/dP is −153.7 meV per GPa.", "The least direct gap changes by −64 meV when squeezed and by +73 meV when stretched. Those make no single slope. The squeezed side alone gives a dE/d ln V of 3.19 eV and the stretched side 3.64, and neither counts as a result.", "The remaining notes are on the crystal's structure and ground state.", "The ground state's band edges weren't searched for again with spin–orbit coupling, so its gap with that may be too wide."]}, "run_times": {"this_property": ["r²SCAN+rVV10 relaxation in a fixed cell, 9 runs (30 atoms, 48 k-points): from 18 s (1 step) to 67 s (7 steps) on 16 vCPUs (AMD EPYC), summing to 6.5 min.", "r²SCAN+rVV10 single point with band energies, 3 runs (30 atoms, 15 k-points): from 18 s to 21 s (both of those: bands at 29 k-points) on 16 vCPUs (AMD EPYC), summing to 59 s.", "Together these used 2.0 vCPU-hours."]}}